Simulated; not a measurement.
{"formula": "AgGa3Sn", "space_group": "P2_1/m", "property": "orbital make-up of the electronic states", "method": {"name": "r²SCAN, with Löwdin's projections of the states", "program": "our DFT code", "known_error": "In our tests on 61 crystals, our DFT code and VASP agreed within 0.05 eV on a centre and 1 point on a share nine times in ten, but another choice of orbitals often changes a share by 10 to 60% of itself, and typically moves a centre by 0.1 eV, or by 0.3 for an early metal's d and 0.7 for a metal's p."}, "notes": ["Our DFT code projects the states on free atoms' orbitals, made orthogonal by Löwdin's method, and our own script averages over energy, so counts and shares are approximate.", "A shell's centre is the mean energy of the middle 80% of its filled states, over all its element's atoms, and its marks are the means around their 10% and 90% points. Its count includes its share of the bonds, so a formally empty shell has one too.", "Energies are from the Fermi level, and states are counted down to −12 eV, or −17 for Ga 4s, Ga 4p, Sn 5s and Sn 5p. A shell may have gaps between its marks, so its centre is a mean and needn't be a level. Weight in a distant band can pull a mark far out, and the centre too.", "Densities of states are of both spins, and are converged to about 5%, except beside narrow peaks and in dips. Those at the Fermi level are averaged over about 0.1 eV, so beside a steep edge they take in its tail.", "The rest of the states lies in shells that aren't named, such as most elements' outer s, or in no orbital, as between the atoms. Most metals' empty p shells aren't projected on, so their neighbours' counts and shares take in part of that weight.", "These states are calculated without spin–orbit coupling, which would split Sn 5p.", "The remaining notes are on the crystal's structure and ground state.", "r²SCAN puts grey tin, the reference for Sn, about 0.1 eV per atom too far below white tin, the metal (against the real difference in Mehl et al., arXiv:2010.07168). So a metal's formation energy can be about 0.1 eV too high for each Sn atom, as our fit to measured intermetallics also finds, with a wide scatter. That changes its energy above the hull only where elemental Sn is a competing phase."], "caution": "The crystal's structure or ground state is in some doubt; see the notes after the results.", "values": {"filled_shells": {"Ag 4d": {"electrons_per_atom": 9.7, "centre_eV": -5.6, "lower_mark_eV": -6.8, "upper_mark_eV": -4.4}, "Ga 4s": {"electrons_per_atom": 1.2, "centre_eV": -6.17, "lower_mark_eV": -9.6, "upper_mark_eV": -1.8}, "Ga 4p": {"electrons_per_atom": 2.1, "centre_eV": -3.58, "lower_mark_eV": -8.4, "upper_mark_eV": -0.6}, "Sn 5s": {"electrons_per_atom": 1.4, "centre_eV": -6.92, "lower_mark_eV": -10.0, "upper_mark_eV": -2.1}, "Sn 5p": {"electrons_per_atom": 2.3, "centre_eV": -3.22, "lower_mark_eV": -7.8, "upper_mark_eV": -0.6}}, "states_at_the_fermi_level_per_eV_per_atom": 0.4, "mean_states_per_eV_per_atom_in_ranges_from_the_fermi_level": {"−1.5 to 0 eV": 0.4, "−0.3 to 0 eV": 0.37, "0 to 0.3 eV": 0.39, "0 to 1.5 eV": 0.34}, "shares_at_the_fermi_level_percent": {"Ga 4p": 53, "Sn 5p": 23, "Ga 4s": 11, "Sn 5s": 4, "Ag 4d": 4, "the rest": 5}, "states_at_the_fermi_level_per_eV_per_atom_of_its_element": {"Ag 4d": 0.071, "Ga 4s": 0.074, "Ga 4p": 0.35, "Sn 5s": 0.086, "Sn 5p": 0.46}}, "structure": {"cell": {"a": 6.553, "b": 5.702, "c": 6.318, "beta": 119.42}, "sites": [["Ag", "2a", 0, 0, 0], ["Ga", "2e", 0.285, 0.25, 0.4162], ["Ga", "2e", 0.2064, 0.25, 0.7723], ["Ga", "2e", 0.7296, 0.25, 0.5856], ["Sn", "2e", 0.6837, 0.25, 0.129]], "relaxed_in": "r²SCAN", "starting_structure": "a calculated one from the Alexandria database"}, "ground_state": {"method": "r²SCAN", "program": "our DFT code", "energy_above_hull_meV_per_atom": 96, "magnetic_order": "none"}, "notes_on_the_results": {"notes": ["Within 1.5 eV of the Fermi level the density of states, per eV and atom and averaged over about 0.1 eV, is highest (0.44) at the lower end of that range. Within 1.5 eV of the Fermi level it is lowest (0.28) at +0.55 eV.", "The remaining notes are on the crystal's structure and ground state.", "The crystal's relaxation moved far from the starting structure."]}, "run_times": {"this_property": ["Our DFT code, r²SCAN single point with density of states (10 atoms, 252 k-points, 12×12×12 k-mesh for the density of states): 36 s on 16 vCPUs (AMD EPYC)."]}}